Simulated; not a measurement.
{"formula": "RbScGeTe3", "space_group": "P2_1/m", "property": "orbital make-up of the electronic states", "method": {"name": "r²SCAN+rVV10, with Löwdin's projections of the states", "program": "our DFT code", "known_error": "In our tests on 61 crystals, our DFT code and VASP agreed within 0.05 eV on a centre and 1 point on a share nine times in ten, but another choice of orbitals often changes a share by 10 to 60% of itself, and typically moves a centre by 0.1 eV, or by 0.3 for an early metal's d and 0.7 for a metal's p."}, "notes": ["Our DFT code projects the states on free atoms' orbitals, made orthogonal by Löwdin's method, and our own script averages over energy, so counts and shares are approximate.", "A shell's centre is the mean energy of the middle 80% of its filled states, over all its element's atoms, and its marks are the means around their 10% and 90% points. Its count includes its share of the bonds, so a formally empty shell has one too.", "Energies are from the valence-band top, and states are counted down to −17 eV. A shell may have gaps between its marks, so its centre is a mean and needn't be a level. Weight in a distant band can pull a mark far out, and the centre too.", "The shares of the highest filled and the lowest empty state are means over any states that are degenerate with them. Those within 0.3 eV can differ, since a flatter band nearby can outweigh that state.", "The rest of the states lies in shells that aren't named, such as most elements' outer s, or in no orbital, as between the atoms. Most metals' empty p shells aren't projected on, so their neighbours' counts and shares take in part of that weight.", "The d shell of Sc is wide enough to take in part of the neighbours' states, so its weight in the filled states can be too high.", "These states are calculated without spin–orbit coupling, which would split Rb 4p and Te 5p.", "The remaining notes are on the crystal's structure and ground state.", "Without spin–orbit coupling, a narrow gap in r²SCAN+rVV10 of a compound of Sb, Te, Hg or Tl can be too wide as well as too narrow.", "With spin–orbit coupling a gap in r²SCAN+rVV10 is usually too narrow, so it needn't be nearer the real one than the gap without."], "values": {"filled_shells": {"Rb 4p": {"electrons_per_atom": 6.0, "centre_eV": -11.62, "lower_mark_eV": -11.9, "upper_mark_eV": -11.2}, "Sc 3d": {"electrons_per_atom": 1.7, "centre_eV": -2.13, "lower_mark_eV": null, "upper_mark_eV": -1.1}, "Ge 4s": {"electrons_per_atom": 1.7, "centre_eV": -7.73, "lower_mark_eV": -11.9, "upper_mark_eV": -1.6}, "Ge 4p": {"electrons_per_atom": 2.3, "centre_eV": null, "lower_mark_eV": null, "upper_mark_eV": -1.3}, "Te 5s": {"electrons_per_atom": 1.8, "centre_eV": -10.77, "lower_mark_eV": -12.0, "upper_mark_eV": -8.2}, "Te 5p": {"electrons_per_atom": 4.6, "centre_eV": -2.22, "lower_mark_eV": -4.0, "upper_mark_eV": -0.9}}, "shares_within_0.3_eV_of_the_valence_band_top_percent": {"Te 5p": 78, "Ge 4s": 7, "Ge 4p": 7, "Sc 3d": 4, "Te 5s": 1, "the rest": 3}, "shares_within_0.3_eV_of_the_conduction_band_bottom_percent": {"Ge 4p": 42, "Te 5p": 23, "Ge 4s": 12, "Sc 3d": 9, "Te 5s": 4, "the rest": 9}, "shares_of_the_highest_filled_state_percent": {"Te 5p": 74, "Ge 4s": 12, "Ge 4p": 8, "Sc 3d": 2, "Te 5s": 1, "the rest": 3}, "shares_of_the_lowest_empty_state_percent": {"Ge 4p": 46, "Te 5p": 21, "Ge 4s": 15, "Te 5s": 6, "Sc 3d": 3, "the rest": 10}}, "structure": {"cell": {"a": 9.21, "b": 4.16, "c": 11.473, "beta": 111.98}, "sites": [["Rb", "2e", 0.2248, 0.25, 0.2762], ["Sc", "2e", 0.6287, 0.25, 0.1564], ["Ge", "2e", 0.1179, 0.25, 0.5509], ["Te", "2e", 0.1264, 0.25, 0.785], ["Te", "2e", 0.6081, 0.25, 0.8985], ["Te", "2e", 0.667, 0.25, 0.426]], "relaxed_in": "r²SCAN+rVV10", "starting_structure": "a calculated one from the Alexandria database"}, "ground_state": {"method": "r²SCAN+rVV10", "program": "our DFT code", "energy_above_hull_meV_per_atom": 0, "magnetic_order": "none"}, "notes_on_the_results": {"notes": ["Part of Ge 4p lies far down, among the s bands, which pull its lower mark down to −10.5 eV, and can pull its centre too, which comes out at −3.82 eV, so neither is given as a value.", "Part of Sc 3d lies far down, among the s bands, which pull its lower mark down to −6.8 eV, so that isn't given as a value.", "The highest energy at which Rb 4p holds most of the states is −11.36 eV, with no empty range between that and the next filled states."]}, "run_times": {"this_property": ["Our DFT code, r²SCAN+rVV10 single point with density of states (12 atoms, 84 k-points, 546-point k-mesh for the density of states): 64 s on 16 vCPUs (Intel Xeon)."]}}